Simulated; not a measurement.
{"formula": "Sc8CP3S4", "space_group": "R-3m", "property": "orbital make-up of the electronic states", "method": {"name": "r²SCAN, with Löwdin's projections of the states", "program": "our DFT code", "known_error": "In our tests on 61 crystals, our DFT code and VASP agreed within 0.05 eV on a centre and 1 point on a share nine times in ten, but another choice of orbitals often changes a share by 10 to 60% of itself, and typically moves a centre by 0.1 eV, or by 0.3 for an early metal's d and 0.7 for a metal's p."}, "notes": ["Our DFT code projects the states on free atoms' orbitals, made orthogonal by Löwdin's method, and our own script averages over energy, so counts and shares are approximate.", "A shell's centre is the mean energy of the middle 80% of its filled states, over all its element's atoms, and its marks are the means around their 10% and 90% points. Its count includes its share of the bonds, so a formally empty shell has one too.", "Energies are from the Fermi level, and states are counted down to −17 eV. A shell may have gaps between its marks, so its centre is a mean and needn't be a level. Weight in a distant band can pull a mark far out, and the centre too.", "Densities of states are of both spins, and are converged to about 5%, except beside narrow peaks and in dips. Those at the Fermi level are averaged over about 0.1 eV, so beside a steep edge they take in its tail.", "The rest of the states lies in shells that aren't named, such as most elements' outer s, or in no orbital, as between the atoms. Most metals' empty p shells aren't projected on, so their neighbours' counts and shares take in part of that weight.", "The d shell of Sc is wide enough to take in part of the neighbours' states, so its weight in the filled states and at the Fermi level can be too high."], "values": {"filled_shells": {"Sc 3d": {"electrons_per_atom": 1.8, "centre_eV": -3.52, "lower_mark_eV": null, "upper_mark_eV": -0.6}, "C 2p": {"electrons_per_atom": 3.5, "centre_eV": -2.5, "lower_mark_eV": -3.8, "upper_mark_eV": -2.0}, "P 3p": {"electrons_per_atom": 4.1, "centre_eV": -3.47, "lower_mark_eV": -5.3, "upper_mark_eV": -2.3}, "S 3p": {"electrons_per_atom": 4.8, "centre_eV": -4.97, "lower_mark_eV": -6.2, "upper_mark_eV": -3.2}}, "states_at_the_fermi_level_per_eV_per_atom": 0.33, "mean_states_per_eV_per_atom_in_ranges_from_the_fermi_level": {"−1.5 to 0 eV": 0.13, "−0.3 to 0 eV": 0.26, "0 to 0.3 eV": 0.34, "0 to 1.5 eV": 0.54}, "shares_at_the_fermi_level_percent": {"Sc 3d": 84, "S 3p": 5, "P 3p": 4, "C 2p": 1, "the rest": 6}, "states_at_the_fermi_level_per_eV_per_atom_of_its_element": {"Sc 3d": 0.55, "C 2p": 0.059, "P 3p": 0.074, "S 3p": 0.064}}, "structure": {"cell": {"a": 7.335, "c": 18.099}, "sites": [["Sc", "6c", 0, 0, 0.2528], ["Sc", "18h", 0.1553, 0.8447, 0.0754], ["C", "3a", 0, 0, 0], ["P", "9e", 0.5, 0, 0], ["S", "3b", 0, 0, 0.5], ["S", "9d", 0.5, 0, 0.5]], "relaxed_in": "r²SCAN", "starting_structure": "a calculated one from the Alexandria database"}, "ground_state": {"method": "r²SCAN", "program": "our DFT code", "energy_above_hull_meV_per_atom": 28, "magnetic_order": "none"}, "notes_on_the_results": {"notes": ["Part of Sc 3d lies far down, among the s bands, which pull its lower mark down to −8.9 eV, so that isn't given as a value.", "Within 1.5 eV of the Fermi level the density of states, per eV and atom and averaged over about 0.1 eV, is highest (0.96) at the upper end of that range. Within 1.5 eV of the Fermi level it is lowest (0.025) at −1.35 eV."]}, "run_times": {"this_property": ["Our DFT code, r²SCAN single point with density of states (16 atoms, 6×6×6 k-mesh, 11×11×11 k-mesh for the density of states): 27 s on 16 vCPUs (AMD EPYC)."]}}